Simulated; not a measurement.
{"formula": "Rb4PtSi2O7", "space_group": "P-1", "property": "relaxed structure and formation energy", "method": {"name": "r²SCAN", "program": "dft", "known_error": "On oxides and halides in our tests, it missed measured formation enthalpies by 0.07 eV per atom and volumes by 1% on average. Its competing phases and elements may have used any of our builds. Put on one zero, their energies agreed within 0.13 meV per atom in nine of ten, but about one magnetic run in fifty ended in another state."}, "notes": ["A learned potential took the relaxation's first steps, and DFT finished it. No distortion of lower symmetry was looked for, except any that an order of spins or orbitals brings, so the crystal may be unstable against one.", "The values with spin–orbit coupling rest on a further run, with no atom moved. All the others leave it out.", "The hull is built from a list of measured and predicted phases of these elements, in the same method. Most of those were relaxed by a learned potential and then loosely by DFT, which in a few left the potential's cell as it was.", "In our tests the cohesive energies of 22 transition metals missed by 0.4 eV per atom on average, and a compound carries its elements' errors in proportion.", "A label such as Rb1 counts that element's sites, in the structure's order.", "The formation energy is relative to bcc Rb, fcc Pt, diamond Si and O₂ molecules.", "Our list of phases has no other structure of this formula, so none was compared.", "In our tests on compounds of Rh, Ir, Pd, Pt or Au with oxygen or a halogen, the gap in r²SCAN was typically 30 to 50% narrower than HSE06's, which may itself be too wide.", "With spin–orbit coupling a gap in r²SCAN is usually too narrow, so it needn't be nearer the real one than the gap without."], "structure": {"cell": {"a": 6.221, "b": 7.244, "c": 7.199, "alpha": 114.65, "beta": 98.5, "gamma": 107.97}, "sites": [["Rb", "2i", 0.1741, 0.4134, 0.785], ["Rb", "2i", 0.4416, 0.9581, 0.727], ["Pt", "1a", 0, 0, 0], ["Si", "2i", 0.2904, 0.4296, 0.283], ["O", "1h", 0.5, 0.5, 0.5], ["O", "2i", 0.0294, 0.272, 0.2761], ["O", "2i", 0.3054, 0.6471, 0.2712], ["O", "2i", 0.3278, 0.2435, 0.0732]], "relaxed_in": "r²SCAN", "before_relaxation": {"source": "a guess, made by putting other elements into another crystal's structure, and relaxing or resizing it with learned potentials", "space_group": "P-1", "cell": {"a": 6.233, "b": 7.221, "c": 7.23, "alpha": 114.65, "beta": 98.52, "gamma": 108.33}, "sites": [["Rb", "2i", 0.1698, 0.4064, 0.784], ["Rb", "2i", 0.4432, 0.9584, 0.7301], ["Pt", "1a", 0, 0, 0], ["Si", "2i", 0.2918, 0.4301, 0.2828], ["O", "1h", 0.5, 0.5, 0.5], ["O", "2i", 0.0291, 0.2721, 0.2747], ["O", "2i", 0.3102, 0.6495, 0.2724], ["O", "2i", 0.3291, 0.244, 0.0735]]}}, "values": {"formation_energy_eV_per_atom": -2.216, "energy_above_hull_meV_per_atom": 2, "cohesive_energy_eV_per_atom": 4.92, "band_gap_eV": 2.94, "gap_is_direct": false, "least_direct_gap_eV": 3.03, "density_g_per_cm3": 4.41, "volume_Å3_per_atom": 18.98, "magnetic_order": "none", "formation_energy_with_spin_orbit_eV_per_atom": -2.213, "band_gap_with_spin_orbit_eV": 2.83, "least_direct_gap_with_spin_orbit_eV": 2.9, "dimensions_of_bonding": 3, "is_polar": false, "nearest_neighbours_Å": {"Si–O": 1.59, "Pt–O": 2.06, "Rb–O": 2.8}, "neighbours": {"Rb1": "8 O at 2.82 to 3.46 Å and 3 Si (1 at 3.35, 1 at 3.46 and 1 at 3.50 Å)", "Rb2": "6 O at 2.80 to 3.20 Å", "Pt": "4 O (2 at 2.06 and 2 at 2.07 Å) [PtO₄ square, angles 76 to 104°]", "Si": "4 O (1 at 1.59, 2 at 1.65 and 1 at 1.66 Å) [SiO₄ tetrahedron, angles 100 to 116°]", "O1": "2 Si at 1.65 Å (180° apart) and 4 Rb at 3.20 Å", "O2": "1 Si at 1.65 Å, 1 Pt at 2.07 Å (Si–O–Pt 92°) and 3 Rb (1 at 2.88, 1 at 3.07 and 1 at 3.26 Å)", "O3": "1 Si at 1.59 Å and 5 Rb (4 at 2.80 to 3.02 and 1 at 3.46 Å)", "O4": "1 Si at 1.66 Å, 1 Pt at 2.06 Å (Si–O–Pt 92°) and 4 Rb (1 at 2.85, 1 at 2.95 and 2 at 3.00 Å)"}, "shortest_distances_of_other_pairs_Å": {"Pt–Si": 2.69, "Si–Si": 3.3, "Rb–Pt": 3.59, "Rb–Rb": 3.64}, "lowest_mixture_of_other_formulas": [{"formula": "Rb4Si3O8", "space_group": "P-1", "share_of_atoms": 0.643, "formation_energy_eV_per_atom": -2.643, "structure_is_by_analogy": true}, {"formula": "Rb3Pt2O4", "space_group": "Cmcm", "share_of_atoms": 0.257, "formation_energy_eV_per_atom": -1.184, "structure_is_by_analogy": true}, {"formula": "Rb2SiO3", "space_group": "P2_1/c", "share_of_atoms": 0.086, "formation_energy_eV_per_atom": -2.498, "structure_is_from": "the Materials Project"}, {"formula": "Pt", "share_of_atoms": 0.014}], "energy_above_that_mixture_meV_per_atom": 2}, "notes_on_the_results": {"notes": ["Through its 4 O, Pt shares edges with 2 Si. Through its 4 O, Si shares an edge with 1 Pt, and a corner with 1 Si (Si–O–Si 180°). That count leaves out Rb.", "The relaxed crystal is itself among the listed phases, one built by analogy with a form of Rb₄PdSi₂O₇.", "No moments survive from a start with parallel spins.", "The band gap is indirect, from the zone-boundary point k = (0, 0.5, 0) to the zone-boundary point k = (0, 0.5, −0.5). The least direct gap lies at the zone-boundary point k = (0, 0.5, −0.5). Here k is in the reciprocal axes of the conventional cell."]}, "run_times": {"relaxation_and_ground_state": ["The learned potential PET-MAD, first guess at the structure, which DFT may not use (14 atoms): 16 s on 4 vCPUs (AMD EPYC).", "r²SCAN single point, 2 runs (14 atoms): 7 s (45 k-points, spin-polarised) and 15 s (150 k-points) on 16 vCPUs.", "r²SCAN single point (14 atoms, 36 k-points): 11 s on 4 vCPUs (Intel Xeon).", "r²SCAN relaxation (14 atoms, 45 k-points, 6 steps): 9 s on 16 vCPUs (Intel Xeon).", "r²SCAN single point with band energies, 2 runs (14 atoms, 45 k-points): 9 s (bands at 44 k-points) and 12 s (bands at 144 k-points) on 16 vCPUs.", "r²SCAN+SOC single point with band energies, 2 runs (14 atoms, 36 k-points): 10 s (with a search for the band edges over many further k-points) and 16 s (bands at 13 k-points) on 16 vCPUs.", "Together these used 23 vCPU-minutes."]}}